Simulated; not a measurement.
{"film": "amorphous In–Ga oxide (In:Ga = 1:5)", "defect": "an oxygen vacancy", "method": "Plane-wave PAW DFT in VASP 6.6.1, with the potentials In_d, Ga_d_GW, Zn, O and H, at 450 eV, in a periodic amorphous cell of about 72 metal atoms, made self-consistent at the one k-point (¼, ¼, ¼). Each run begins with a rough one in PBEsol, which in a charged cell gives a BRMIX warning, as it starts from neutral atoms. Every run is a single point at a structure that r²SCAN relaxed in our DFT code, in a cell that a learned potential had quenched. A defect's structure is a minimum from a search about one site. It needn't be the lowest there, nor its charge the stable one. The cell has one defect for about 100 O, and a uniform background cancels any charge. Its O are matched to the perfect film's by the least movement, which also names any vacant site, and a distance from the defect is from the nearest of that site and its H. r²SCAN and LAK are meta-GGAs, and HSE06 is a screened hybrid. A shift is a core electron's binding energy, as XPS sees it, less its element's mean in the perfect cell. An initial-state shift has no hole, and is that of the depth of r²SCAN's 1s level, for the metals too. A shift with the hole comes from the cost in total energy of taking an electron from one atom's O 1s, In 3d, Ga 2p or Zn 2p shell and out of the cell, while the valence electrons relax, without spin, and the atoms and the other core electrons are held. That cost less the 1s level's depth is set against its mean over eight O, or two atoms of that metal, drawn at random from the perfect cell, and the difference is added to the initial-state shift. A defect's cell is aligned with the perfect one on the levels of the half of the atoms that lie furthest from the defect. The atoms described are any hydroxyl's O, the nearest metal to any H on metal and, where electrons are trapped, the nearby metal or pair of metals whose spheres gain most s electrons in r²SCAN. Beside an H, those must also match the metals that hold the electrons in our DFT code. If that leaves no O or no metal, the most changed one is added, which is that within 4 Å whose 1s level the defect moves most, up or down. In, Ga and Zn count as bonded to O within 2.65, 2.35 and 2.5 Å, and to H within 2.45, 2.2 and 2.25, and H to O within 1.3.", "film's_making": "The film is modelled by 8 cubic, periodic and stoichiometric cells of 180 atoms, with no surface and no hydrogen of their own. A learned potential cooled each from a melt, at 10 K/ps from 1,900 to 700 K, at no pressure. r²SCAN relaxed the cells to zero pressure, though a cube keeps a shear stress of about 1 GPa, and aged them: it put a vacancy (neutral, and +2) or a proton at each O, or a hydride beside each metal atom, relaxed, undid that and relaxed again, and kept any form that was over 0.04 eV lower with no O–O or metal–metal bond. A wider search can still find lower ones. A sputtered or ALD film isn't made so, and its structure may differ.", "known_errors": "An initial-state shift can have the wrong sign beside a defect: in our first 450 or so defects, r²SCAN's hole added 0.4 to 1.0 eV at a hydroxyl, and took 0.3 to 1.0 eV from a metal with trapped electrons, 0.2 ± 0.1 from a hydride's metal and 0.1 ± 0.2 from an O beside a vacancy. Beside a charged defect that was alone, with no free carriers, the shifts would be roughly 0.2 eV higher for each positive charge and lower for each negative one, which can be 100% of them, and that isn't added. The few drawn atoms leave the zero of the shifts with a hole unsure by about 0.04 eV, or 8% of a shift of 0.5 eV. In five defects' cells, a cutoff of 600 eV or four k-points moved r²SCAN's shifts by at most 0.01 eV, or 2% of their mean size. Between gases, such shifts were within about 5% of those of PySCF with all electrons, though each metal had only two or three gases. No larger cell was tried, and no second code has repeated a film.", "lab_check": "Against hydroxyls' measured O 1s shifts in eight crystalline hydroxides and oxyhydroxides, r²SCAN's were 14% (0.16 eV) off on average, mostly too small, which passes our bar of 25%. LAK's and HSE06's were 12% off. In amorphous InGaZnO₄, ZnGa₂O₄ and ZnAl₂O₄, seven separations of O 1s from a metal's line, less the same in that metal's own oxide, were 92% (0.23 eV) off in r²SCAN, which misses that bar, though the sources themselves scatter by 0.1 to 0.3 eV. The shifts of metal–metal bonds in GaSe and InSe had the right sign and were 33% too small, but are too few for a test. No shift at a vacancy or a hydride was checked.", "series": "XPS shifts: oxygen vacancies in amorphous In–Ga oxide (In:Ga = 1:5)", "cell": {"name": "cell 7, site 94", "atoms_with_no_defect": "In12 Ga60 O108", "side_Å": 12.94, "film's_density_g/cm³": 5.5}, "charge": "+2", "metals_about_the_vacant_site_in_the_perfect_film": "Ga3", "atoms_within_4_Å_of_the_defect_or_described_below,_by_their_numbers_in_this_cell,_xyz_in_Å": "the vacant site: 0.00 0.00 0.00; Ga 25: 1.90 -0.67 -0.11; Ga 63: -1.22 0.01 -1.63; O 121: -0.99 -0.87 1.75; O 125: 1.83 0.81 0.93; O 126: -2.24 0.30 -0.07; Ga 20: -1.44 0.99 1.54; O 89: -0.73 2.39 0.30; O 145: 1.23 -2.36 -0.29; O 132: -1.16 -1.79 -1.84; O 91: -0.15 1.16 -2.59; Ga 37: 1.07 2.50 0.83; O 104: 2.17 -0.20 -1.87; Ga 34: -2.51 -1.49 0.61; O 84: -0.06 1.61 2.65; Ga 33: 1.68 1.46 -2.51; Ga 30: -0.38 -3.26 -0.80; O 177: 1.85 2.81 -1.09; Ga 59: -0.25 -2.04 2.99; O 144: -1.82 -3.16 0.42; O 176: 3.49 -1.14 0.68; O 78: -2.63 0.54 -2.67; Ga 47: 1.08 0.58 3.76", "atoms": [{"line": "O 1s of atom 125", "is": "the most changed O within 4 Å", "neighbours_(and_how_many_O_each_metal_has)": "Ga at 1.82 Å (4 O), Ga at 1.86 Å (5 O), Ga at 2.10 Å (5 O)", "from_the_defect_Å": 2.21, "in_the_perfect_film": "Ga at 1.82 Å (5 O), Ga at 1.89 Å (5 O), Ga at 1.92 Å (5 O)", "moved_from_there_Å": 0.4, "initial-state_shift_in_r²SCAN_eV": 0.44, "of_which_the_change_from_the_perfect_film_eV": 0.99, "shift_with_the_hole_eV": {"r²SCAN": 0.47, "LAK": 0.49, "HSE06": 0.49}}, {"line": "Ga 2p of atom 25", "is": "the most changed metal within 4 Å", "neighbours": "O at 1.82, 1.83, 1.83 and 1.84 Å; nearest metal Ga at 2.83 Å", "from_the_defect_Å": 2.02, "in_the_perfect_film": "O at 1.84, 1.88, 1.90, 1.92 and 1.92 Å; nearest metal Ga at 2.89 Å", "moved_from_there_Å": 0.19, "initial-state_shift_in_r²SCAN_eV": 0.34, "of_which_the_change_from_the_perfect_film_eV": 1.01, "shift_with_the_hole_eV": {"r²SCAN": 0.37, "LAK": 0.34, "HSE06": 0.39}}], "other_atoms_within_4_Å": {"columns": "the atom (and its neighbours), its distance from the defect in Å, its initial-state shift in r²SCAN, and the change in that from the perfect film, in eV", "rows": ["Ga 63 (4 O, was 5 O) 2.04 0.44 0.94", "O 121 (Ga3) 2.19 0.24 0.55", "O 126 (Ga4) 2.26 0.78 0.75", "Ga 20 (5 O, was 6 O) 2.33 0.52 0.59", "O 89 (Ga3) 2.52 0.53 0.38", "O 145 (Ga3) 2.68 0.60 0.76", "O 132 (Ga3) 2.82 0.22 0.43", "O 91 (Ga3) 2.84 0.69 0.73", "Ga 37 (5 O) 2.84 0.56 0.26", "O 104 (Ga3) 2.87 0.43 0.48", "Ga 34 (5 O) 2.98 -0.13 0.36", "O 84 (InGa3) 3.10 0.58 0.05", "Ga 33 (4 O) 3.36 0.48 0.30", "Ga 30 (5 O) 3.38 -0.12 0.27", "O 177 (InGa3) 3.54 1.34 0.24", "Ga 59 (4 O) 3.62 0.13 0.06", "O 144 (Ga3) 3.67 -0.32 0.23", "O 176 (Ga3) 3.73 -0.04 0.42", "O 78 (Ga4, was Ga3) 3.78 -0.40 0.35", "Ga 47 (4 O) 3.95 0.35 0.06"]}, "initial-state_shifts_in_r²SCAN_of_the_cell's_107_O": {"mean_change_from_the_perfect_film_of_the_13_within_4_Å_eV": 0.49, "greatest_eV": {"here": 1.34, "at_the_same_sites_in_the_perfect_film": 1.1}, "number_over_+0.8_eV": {"here": 6, "at_the_same_sites_in_the_perfect_film": 4}}, "rough_addition_to_the_shifts_beside_the_defect_if_it_were_alone,_with_no_background_or_free_carriers,_as_a_point_charge_in_the_film's_calculated_static_permittivity_eV": 0.44, "mean_seconds_for_one_hole_on_16_vCPUs,_with_the_last_two_starting_from_r²SCAN's_orbitals": {"the start in PBEsol": 302, "r²SCAN": 476, "LAK": 542, "HSE06": 3166}, "run_times": ["r²SCAN ground state, with core levels and field gradients, in VASP, 2 runs (179 to 180 atoms): 568 to 588 s each on 16 vCPUs (Intel Xeon).", "single points with a core hole in r²SCAN, then LAK, then HSE06, in VASP, 2 runs (179 atoms): 4,276 to 4,703 s each on 16 vCPUs (AMD EPYC).", "LAK ground state, with core levels and field gradients, in VASP (179 atoms): 676 s on 16 vCPUs (Intel Xeon).", "HSE06 ground state, with core levels and field gradients, in VASP (179 atoms): 3,458 s on 16 vCPUs (AMD EPYC)."]}